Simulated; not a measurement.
{"formula": "Na3Sn4Cl12", "space_group": "Im-3", "property": "relaxed structure and formation energy", "method": {"name": "r²SCAN+rVV10", "program": "dft"}, "notes": ["A learned potential took the relaxation's first steps, and DFT finished it. No distortion of lower symmetry was looked for, except any that an order of spins or orbitals brings, so the crystal may be unstable against one.", "The values with spin–orbit coupling rest on a further run, with no atom moved. All the others leave it out.", "The hull is built from a list of measured and predicted phases of these elements, in the same method. Most of those were relaxed by a learned potential and then loosely by DFT, which in a few left the potential's cell as it was.", "The states at the Fermi level are averaged over about 0.1 eV.", "The formation energy is relative to bcc Na, grey Sn and Cl₂ molecules.", "Our list of phases has no other structure of this formula, so none was compared."], "caution": "Some of these results are doubtful; see the notes after them.", "structure": {"cell": {"a": 10.366}, "sites": [["Na", "6b", 0, 0.5, 0.5], ["Sn", "8c", 0.25, 0.25, 0.25], ["Cl", "24g", 0, 0.1875, 0.3124]], "relaxed_in": "r²SCAN+rVV10", "before_relaxation": {"source": "a calculated one from the Alexandria database", "space_group": "Im-3", "cell": {"a": 10.532}, "sites": [["Na", "6b", 0, 0.5, 0.5], ["Sn", "8c", 0.25, 0.25, 0.25], ["Cl", "24g", 0, 0.1888, 0.3114]]}}, "values": {"formation_energy_eV_per_atom": -1.418, "energy_above_hull_meV_per_atom": 105, "cohesive_energy_eV_per_atom": 3.16, "band_gap_eV": 0.0, "states_at_fermi_level_per_eV_per_atom": 0.16, "unenhanced_sommerfeld_coefficient_mJ_per_K2_per_mol_of_atoms": 0.39, "density_g_per_cm3": 2.89, "volume_Å3_per_atom": 29.32, "magnetic_order": "none", "formation_energy_with_spin_orbit_eV_per_atom": -1.411, "band_gap_with_spin_orbit_eV": 0.0, "states_at_fermi_level_with_spin_orbit_per_eV_per_atom": 0.17, "dimensions_of_bonding": 3, "is_polar": false, "nearest_neighbours_Å": {"Na–Cl": 2.75, "Sn–Cl": 2.75}, "neighbours": {"Na": "4 Cl at 2.75 Å [NaCl₄ square]", "Sn": "6 Cl at 2.75 Å [SnCl₆ octahedron, angles 87 to 93°]", "Cl": "2 Sn at 2.75 Å and 1 Na at 2.75 Å"}, "lowest_mixture_of_other_formulas": [{"formula": "NaSn2Cl5", "space_group": "Pnnm", "share_of_atoms": 0.737, "formation_energy_eV_per_atom": -1.456, "structure_is_from": "the Materials Project"}, {"formula": "Na2SnCl6", "space_group": "P2_1/c", "share_of_atoms": 0.237, "formation_energy_eV_per_atom": -1.663, "structure_is_by_analogy": true}, {"formula": "NaCl", "space_group": "Fm-3m", "share_of_atoms": 0.026, "formation_energy_eV_per_atom": -2.147, "structure_is_from": "the Materials Project"}], "energy_above_that_mixture_meV_per_atom": 105}, "notes_on_the_results": {"notes": ["Through its 4 Cl, Na shares corners with 8 Sn. Through its 6 Cl, Sn shares corners with 6 Na and 6 Sn (Sn–Cl–Sn 141°).", "No moments survive from a start with parallel spins.", "In our runs, under 1% of the halogen-rich crystals that began from a measured structure were metals without moments. So the real crystal may distort, split its valences or take moments, and have a gap, though HSE06 seldom opened one in such a metal's own structure."], "on_the_method": {"known_error": "On compounds with a large volume per atom in our tests, it missed measured formation enthalpies by 0.06 eV per atom and volumes by 1.7% on average. Its competing phases and elements may have used any of our builds. Put on one zero, their energies agreed within 0.13 meV per atom in nine of ten, but about one magnetic run in fifty ended in another state."}}, "run_times": {"relaxation_and_ground_state": ["The learned potential PET-MAD, first guess at the structure, which DFT may not use (19 atoms): 16 s on 4 vCPUs (AMD EPYC).", "r²SCAN+rVV10 single point, 3 runs (19 atoms): from 14 s (32 k-points, light settings) to 27 s (3×3×3 k-mesh, spin-polarised) on 4 vCPUs (Intel Xeon), summing to 62 s.", "r²SCAN+rVV10 single point (19 atoms, 6×6×6 k-mesh): 8 s on 16 vCPUs (Intel Xeon).", "r²SCAN+rVV10 relaxation (19 atoms, 4×4×4 k-mesh, 4 steps): 7 s on 16 vCPUs (Intel Xeon).", "r²SCAN+rVV10 single point with band energies (19 atoms, 5×5×5 k-mesh, bands at 35 k-points): 17 s on 16 vCPUs (Intel Xeon).", "r²SCAN+rVV10 single point with density of states (19 atoms, 32 k-points, 256-point k-mesh for the density of states): 5 s on 16 vCPUs (AMD EPYC).", "r²SCAN+rVV10+SOC single point with density of states (19 atoms, 32 k-points, 256-point k-mesh for the density of states): 13 s on 16 vCPUs (AMD EPYC).", "Together these used 19 vCPU-minutes."]}}